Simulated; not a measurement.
{"material": "A free film of polar orthorhombic (Pca2₁) ZrO2 with (111) faces, 6 layers of cations thick, at its crystal's own lattice, with 1 × (OH⁻ added on the polarisation's positive face and H⁺ added on its negative one) in the cell, doped with 1 × (2 La for Zr and 1 O vacancy) in the cell", "series": ["A free film of ZrO2, 6 layers of cations thick, with 4 in each, at its crystal's own lattice, doped with 1 × (2 La for Zr and 1 O vacancy) in the cell. What changes is the phase and its face.", "A free film of a compound in the phase polar orthorhombic (Pca2₁) with (111) faces, 6 layers of cations thick, at its crystal's own lattice, with 1 × (OH⁻ added on the polarisation's positive face and H⁺ added on its negative one) in the cell, doped with 1 × (2 La for the host's cation and 1 O vacancy) in the cell. What changes is the compound.", "A free film of polar orthorhombic (Pca2₁) ZrO2 with (111) faces, 6 layers of cations thick, at its crystal's own lattice, with 1 × (OH⁻ added on the polarisation's positive face and H⁺ added on its negative one) in the cell, doped with 1 × (a dopant's neutral group) in the cell. What changes is the dopant."], "method": "Plane-wave PAW DFT in VASP 6.6.1, with static nuclei and a 600 eV cutoff, on a neutral periodic film of Zr22La2O48H2 with 14 Å of vacuum and a dipole correction. It was cut from the crystal's r²SCAN+rVV10 structure (indexed on a cell of 5.273, 5.062 and 5.085 Å at 90.0°, 90.0° and 90.0°), with a face of 7.175 × 7.310 Å at 60.8°. Energies are on a 1×2 k-mesh that is shifted off Γ. Levels are on a 2×2 one with Γ, which can miss a band's edge, and so are HSE06's energies, as differences from r²SCAN+rVV10's. One-shot HSE06 is HSE06's energy and levels on r²SCAN+rVV10's orbitals, without self-consistency. There is no vibrational energy, substrate or electrode. The cell has 24 cation sites, 4 in each layer, so the dopants aren't dilute. At each depth the learned potential PET-MAD, with an electrostatic term of ours, searched their sites and surroundings, from the undoped film's r²SCAN+rVV10 structure. The dopants stay in the named layers of cations, or for an anion beside them, and anything that only balances their charge may lie about a layer further. The middle is only 2 layers under a face's, so it isn't the bulk. It is both central layers, which dopants may share, so the sign of the vacuum's step there can depend on which the search took. The faces' water and hydroxyls start as in the undoped film. Their protons may move, and their O may be replaced or taken, but they weren't otherwise searched again. A vacancy is the undoped film's site that ends empty, so one at an adsorbed water's or hydroxyl's place means that this has filled the vacancy in the lattice. r²SCAN+rVV10 relaxed the lowest few, with every atom free and steps from PET-MAD, and the other functionals' values are single points on the lowest that keeps the phase, or failing that the lowest. For the solution energy the undoped film takes up 2 cations of hexagonal La2O3 and gives off 2 cations of monoclinic ZrO2. By our own mark, a doped film keeps its phase if the bonds of the half of its cations that lie furthest from the dopants are, as vectors, within 0.16 Å of the undoped film's on average.", "known_errors": ["r²SCAN+rVV10's segregation energies, against 4 estimated from annealed surfaces (Y in ZrO2 and Al2O3, Ca in MgO and Mg in Al2O3): 143% off on average (our mark is 50%), and 3 are too large in size; 4 of 4 have the right sign. This missed our marks. Their trends across dopants, and the solution energies, are unchecked.", "The crystals' ionisation energies in HSE06, one-shot or self-consistent, against 9 from photoemission on oxides and GaN: 7% off on average (our mark is 10%), and 3 are too large in size; the changes between them are 71% off (mark 50%), and 24 of 27 go the right way. This missed our marks.", "A search with twice the effort, from another seed, found a lower form, by over 0.05 eV a cell, in 3 of 35 of the dopants' depths that keep their phase. The largest gain was 1.05 eV a cell, or 70% of their mean solution energy.", "With hydrogen on the faces, the levels depend on which of several nearly tied arrangements is lowest. In 33 of our first 94 watered films with several forms, those within 0.1 eV of each other differed by over 0.5 eV in the vacuum's step, and by up to 1.9 eV, or 30% of an ionisation energy.", "In PBEsol, Quantum ESPRESSO's energies for each area differ from VASP's by 1.1% on average, in 82 of our bare films.", "On average over the 319 of our bare ZrO2 films that had both, one-shot HSE06 differs from self-consistent HSE06 by 0.2% in the energy for each area, +0.05 eV (+0.6%) in the ionisation energy and +0.12 eV (+2.4%) in the gap.", "A dopant's own empty level may be further off. One-shot gaps are wider than self-consistent ones by 10% in TiO2, 32% in CeO2, and within 5% of them in our other compounds that had both.", "A doped film often has several nearly tied forms, and which is lowest can change the vacuum's step by 1 eV, or as much as its whole size."], "doubts": ["Some of these results are doubtful; see the notes after them."], "thickness_at_the_crystal's_density_nm": 1.78, "the_polarisation's_positive_face": "bottom", "segregation_energy_eV_per_La": {"about": "The film's energy with the dopants there, over that with them in its middle.", "in the top layer": {"r²SCAN+rVV10": -1.118, "r²SCAN": -1.058, "PBEsol": -0.991, "LDA": -1.076, "one-shot HSE06": -1.031, "methods_agree_on_the_sign": "yes"}, "in the bottom layer": {"r²SCAN+rVV10": -1.445, "r²SCAN": -1.382, "PBEsol": -1.304, "LDA": -1.421, "one-shot HSE06": -1.396, "methods_agree_on_the_sign": "yes"}}, "about_the_edges": "Against the vacuum beside each face. The film's own edges are its last filled and first empty levels, wherever in the film they lie.", "the_undoped_film's_own_edges_eV": {"r²SCAN+rVV10": {"top": {"ionisation_energy": 6.09, "electron_affinity": 2.02}, "bottom": {"ionisation_energy": 6.53, "electron_affinity": 2.46}, "gap": 4.08}, "one-shot HSE06": {"top": {"ionisation_energy": 6.86, "electron_affinity": 1.54}, "bottom": {"ionisation_energy": 7.3, "electron_affinity": 1.99}, "gap": 5.31}}, "about_the_sites": "Coordinations are Hoppe's effective ones, with their weighted bond lengths, and charges are Bader's. A vacancy's place is the undoped film's O site that is left over when the others are paired with the doped film's anions. Those often move so that two or more sites share the vacancy, and another of them, a few Å away, could then as well have been given.", "with_the_dopants": {"in the top layer": {"search": "PET-MAD relaxed 1343 starts, of which 0 left the phase, and r²SCAN+rVV10 relaxed 3. Of PET-MAD's starts, 5 came from the forms that like dopants or hosts take. The others ended +0.06 and +0.26 eV from this one.", "r²SCAN+rVV10_change_in_the_bonds_far_from_them_A": 0.01, "that_change_in_each_layer_from_the_top_A": [0.78, 0.61, 0.12, 0.02, 0.01, 0.01], "solution_energy_eV_per_La": {"r²SCAN+rVV10": -0.69, "r²SCAN": -0.68, "PBEsol": -0.719, "LDA": -0.823, "one-shot HSE06": -0.747, "methods_agree_on_the_sign": "yes"}, "change_from_the_undoped_film_in_the_top's_vacuum_over_the_bottom's_eV": {"r²SCAN+rVV10": -0.59, "r²SCAN": -0.59, "PBEsol": -0.58, "LDA": -0.58}, "the_film's_own_edges_eV": {"r²SCAN+rVV10": {"top": {"ionisation_energy": 5.5, "electron_affinity": 1.49}, "bottom": {"ionisation_energy": 6.53, "electron_affinity": 2.52}, "gap": 4.01}, "one-shot HSE06": {"top": {"ionisation_energy": 6.26, "electron_affinity": 1.01}, "bottom": {"ionisation_energy": 7.29, "electron_affinity": 2.04}, "gap": 5.26}}, "r²SCAN+rVV10_sites": [{"what": "La", "depth_under_the_top_layer_A": -0.55, "coordination": 5.9, "bond_A": 2.404, "bader_charge_e": 2.17}, {"what": "La", "depth_under_the_top_layer_A": -0.03, "distances_to_those_before_A": [3.69], "coordination": 6.9, "bond_A": 2.447, "bader_charge_e": 2.14}, {"what": "O vacancy", "depth_under_the_top_layer_A": 2.89, "distances_to_those_before_A": [5.26, 3.7]}]}, "in the middle": {"search": "PET-MAD relaxed 843 starts, of which 128 left the phase, and r²SCAN+rVV10 relaxed 4. Of PET-MAD's starts, 6 came from the forms that like dopants or hosts take. The others ended -0.76 (out of the phase), -0.76 (out of the phase) and -0.76 (out of the phase) eV from this one.", "r²SCAN+rVV10_change_in_the_bonds_far_from_them_A": 0.08, "that_change_in_each_layer_from_the_top_A": [0.03, 0.11, 0.46, 0.49, 0.18, 0.06], "solution_energy_eV_per_La": {"r²SCAN+rVV10": 0.429, "r²SCAN": 0.378, "PBEsol": 0.272, "LDA": 0.253, "one-shot HSE06": 0.284, "methods_agree_on_the_sign": "yes"}, "change_from_the_undoped_film_in_the_top's_vacuum_over_the_bottom's_eV": {"r²SCAN+rVV10": -0.31, "r²SCAN": -0.3, "PBEsol": -0.28, "LDA": -0.29}, "the_film's_own_edges_eV": {"r²SCAN+rVV10": {"top": {"ionisation_energy": 5.78, "electron_affinity": 2.15}, "bottom": {"ionisation_energy": 6.53, "electron_affinity": 2.9}, "gap": 3.63}, "one-shot HSE06": {"top": {"ionisation_energy": 6.55, "electron_affinity": 1.68}, "bottom": {"ionisation_energy": 7.29, "electron_affinity": 2.43}, "gap": 4.86}}, "r²SCAN+rVV10_sites": [{"what": "La", "depth_under_the_top_layer_A": 9.12, "coordination": 7.8, "bond_A": 2.447, "bader_charge_e": 2.16}, {"what": "La", "depth_under_the_top_layer_A": 6.03, "distances_to_those_before_A": [3.72], "coordination": 7.8, "bond_A": 2.447, "bader_charge_e": 2.16}, {"what": "O vacancy", "depth_under_the_top_layer_A": 8.12, "distances_to_those_before_A": [3.58, 4.17]}]}, "in the bottom layer": {"search": "PET-MAD relaxed 1197 starts, of which 0 left the phase, and r²SCAN+rVV10 relaxed 3. Of PET-MAD's starts, 3 came from the forms that like dopants or hosts take. The others ended +0.08 and +0.08 eV from this one.", "r²SCAN+rVV10_change_in_the_bonds_far_from_them_A": 0.01, "that_change_in_each_layer_from_the_top_A": [0.0, 0.0, 0.01, 0.03, 0.13, 0.53], "solution_energy_eV_per_La": {"r²SCAN+rVV10": -1.016, "r²SCAN": -1.004, "PBEsol": -1.032, "LDA": -1.168, "one-shot HSE06": -1.112, "methods_agree_on_the_sign": "yes"}, "change_from_the_undoped_film_in_the_top's_vacuum_over_the_bottom's_eV": {"r²SCAN+rVV10": 1.21, "r²SCAN": 1.22, "PBEsol": 1.17, "LDA": 1.18}, "the_film's_own_edges_eV": {"r²SCAN+rVV10": {"top": {"ionisation_energy": 6.3, "electron_affinity": 2.01}, "bottom": {"ionisation_energy": 5.54, "electron_affinity": 1.24}, "gap": 4.3}, "one-shot HSE06": {"top": {"ionisation_energy": 7.05, "electron_affinity": 1.56}, "bottom": {"ionisation_energy": 6.28, "electron_affinity": 0.79}, "gap": 5.49}}, "r²SCAN+rVV10_sites": [{"what": "La", "depth_under_the_top_layer_A": 15.29, "coordination": 5.6, "bond_A": 2.386, "bader_charge_e": 2.15}, {"what": "La", "depth_under_the_top_layer_A": 14.94, "distances_to_those_before_A": [3.64], "coordination": 6.6, "bond_A": 2.431, "bader_charge_e": 2.14}, {"what": "O vacancy", "depth_under_the_top_layer_A": 15.73, "distances_to_those_before_A": [2.33, 1.58]}]}}, "r²SCAN+rVV10_structure_with_the_dopants_in_the_bottom_layer": {"cell_A": [[7.175, 0.0, 0.0], [3.572, 6.378, 0.0], [0.0, 0.0, 33.1]], "fractional_positions": {"H": "0.6211 0.6309 0.7890; 0.4005 0.9028 0.2110", "O": "0.5745 0.5857 0.7657; 0.0650 0.2902 0.7540; 0.6351 0.1884 0.7468; 0.1192 0.6633 0.7464; 0.4713 0.9640 0.7334; 0.9962 0.0117 0.7089; 0.4586 0.5135 0.6989; 0.8376 0.5961 0.6978; 0.2601 0.2786 0.6740; 0.7267 0.9732 0.6641; 0.3134 0.8727 0.6607; 0.8007 0.3199 0.6576; 0.1299 0.6644 0.6413; 0.6564 0.6881 0.6195; 0.1211 0.1914 0.6100; 0.5062 0.2768 0.6077; 0.9133 0.9629 0.5835; 0.3795 0.6662 0.5755; 0.9736 0.5558 0.5715; 0.4614 0.0050 0.5677; 0.7891 0.3481 0.5518; 0.3179 0.3707 0.5302; 0.7792 0.8719 0.5195; 0.1625 0.9644 0.5181; 0.5722 0.6450 0.4941; 0.0395 0.3498 0.4857; 0.6361 0.2370 0.4818; 0.1213 0.6891 0.4783; 0.4510 0.0312 0.4607; 0.9778 0.0543 0.4399; 0.4383 0.5555 0.4304; 0.8225 0.6463 0.4280; 0.2357 0.3353 0.4048; 0.7040 0.0321 0.3949; 0.2951 0.9154 0.3927; 0.7786 0.3692 0.3882; 0.1003 0.7181 0.3693; 0.6396 0.7294 0.3507; 0.1053 0.2307 0.3440; 0.4785 0.3331 0.3365; 0.9039 0.0488 0.3087; 0.3539 0.7304 0.3086; 0.4559 0.0425 0.3038; 0.9427 0.5775 0.3011; 0.7082 0.4230 0.2619; 0.3121 0.3691 0.2491; 0.7365 0.9144 0.2483; 0.3453 0.8780 0.2357", "Zr": "0.3059 0.3269 0.7315; 0.3122 0.8004 0.7247; 0.8005 0.3426 0.7242; 0.7994 0.8726 0.7229; 0.9907 0.0041 0.6403; 0.9748 0.4941 0.6390; 0.4712 0.5401 0.6354; 0.4578 0.0322 0.6316; 0.6505 0.6837 0.5510; 0.6398 0.1727 0.5478; 0.1278 0.2279 0.5457; 0.1182 0.7154 0.5427; 0.3110 0.3688 0.4620; 0.2988 0.8569 0.4585; 0.7911 0.9090 0.4556; 0.7784 0.3981 0.4524; 0.9720 0.0477 0.3699; 0.9585 0.5347 0.3681; 0.4452 0.5912 0.3661; 0.4373 0.0789 0.3656; 0.6198 0.7328 0.2828; 0.6007 0.2082 0.2777", "La": "0.0970 0.2288 0.2745; 0.1139 0.7258 0.2640"}}, "notes_on_the_results": {"doubts": ["With the host's own atoms put back, the film with the dopants in the top layer relaxes in PET-MAD to 0.32 eV over the undoped film, so its values probably include a lasting rearrangement of the host or its protons.", "The film with the dopants in the middle is only metastable. Another, in which the bonds far from them change by 0.25 Å, lies 0.76 eV a cell lower in r²SCAN+rVV10. No barrier towards the lower film was calculated, so this one may only rest on a shoulder on the way there.", "The undoped film may have such a lower form too, whether or not its own record has found one, so this doesn't show that the dopants cause it."]}, "run_times": ["a crystal's r²SCAN+rVV10 relaxation in VASP, with steps from PET-MAD, 2 runs (12 atoms): 274 to 1,361 s each on 16 vCPUs (AMD EPYC).", "a search of the faces with the learned potential PET-MAD, 4 runs (72 to 75 atoms): 209 to 513 s each on 16 vCPUs (AMD EPYC, Intel Xeon).", "a film's r²SCAN+rVV10 relaxation in VASP, with steps from PET-MAD, 17 runs (74 to 75 atoms): 1,029 to 3,980 s each on 16 vCPUs (AMD EPYC, Intel Xeon).", "a search of the dopants' sites with the learned potential PET-MAD, 16 runs (74 atoms): 260 to 835 s each on 32 vCPUs (AMD EPYC, Intel Xeon).", "a search of the dopants' sites with the learned potential PET-MAD, 4 runs (74 atoms): 70 to 134 s each on 8 vCPUs (AMD EPYC, Intel Xeon).", "a film's single points in VASP, in r²SCAN+rVV10, r²SCAN, PBEsol and the LDA, with Bader's charges by critic2, 4 runs (74 to 75 atoms): 1,799 to 2,915 s each on 16 vCPUs (AMD EPYC, Intel Xeon).", "a film's one-shot HSE06 single point in VASP, after one in r²SCAN+rVV10, 4 runs (74 to 75 atoms): 1,420 to 2,472 s each on 32 vCPUs (AMD EPYC).", "a crystal's single points in VASP, in r²SCAN+rVV10, r²SCAN, PBEsol and the LDA, with Bader's charges by critic2, 2 runs (5 to 12 atoms): 186 to 209 s each on 8 vCPUs (AMD EPYC, Intel Xeon).", "a crystal's one-shot HSE06 single point in VASP, after one in r²SCAN+rVV10, 3 runs (5 to 12 atoms): 155 to 297 s each on 8 vCPUs (AMD EPYC).", "a crystal's r²SCAN+rVV10 relaxation in VASP, with steps from PET-MAD (5 atoms): 461 s on 8 vCPUs (AMD EPYC).", "a crystal's single points in VASP, in r²SCAN+rVV10, r²SCAN, PBEsol and the LDA, with Bader's charges by critic2 (12 atoms): 179 s on 16 vCPUs (AMD EPYC)."]}